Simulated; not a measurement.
{"fragment": "CH2", "formula": "CH2", "face": "Ni(111)", "about": "Part of a network of reactions for the thermal atomic layer deposition of Ni on itself. The slab was cut from the crystal at rev-vdW-DF2's lattice (a = 3.497 Å), and is 6.1 Å thick, with its lowest 50% of atoms held. It's a magnet in rev-vdW-DF2, with up to 0.7 μB on an atom, and the learned potentials that proposed its structures take no spin. In rev-vdW-DF2's tests of this slab with Cl, CO and an adatom, a finer k-mesh than the energies' moved an energy of adsorption by up to 0.01 eV (0.8%), a wider cell (where the site was the same) by 0.007 eV (0.4%), and more held layers by 0.01 eV (0.6%), where the percentages are of those energies' mean size. r²SCAN+rVV10 makes the clean slab a stronger magnet than rev-vdW-DF2 does (0.81 μB an atom against 0.65), and can stand apart on it: counted from CH₄ and H₂, it puts a C atom 0.48 eV higher, against at most 0.13 on the pure metals without spin.", "method": "Plane-wave PAW DFT. rev-vdW-DF2 made the structures and vibrations, from starts that learned potentials proposed, and r²SCAN+rVV10, optB88-vdW and RPBE are single points on those structures. optB88-vdW is close kin to rev-vdW-DF2, so their agreement shows little, and RPBE has no dispersion, so it binds large fragments too weakly. A star marks what is adsorbed. Each fragment is alone in its cell on a clean face, where a film that grows is crowded and rough. Energies are electronic, with no zero-point energy unless they say so. The slab is Ni64, with its lowest 32 atoms held, in a cell of 0.85 nm² by 22.5 Å, with a dipole correction. Its k-mesh is 2×2 shifted for structures and 3×3 shifted for energies, which are extrapolated from a Gaussian smearing of 0.2 eV. Each energy had a search for lower electronic states. rev-vdW-DF2's also tested for a magnet, and the other methods have spin only where it found one. Free molecules and solids were relaxed in rev-vdW-DF2 too, in cells and meshes of their own, and each method has one cutoff for them and the slab. Atoms count as bonded within 1.22 times the sum of their covalent radii plus 0.1 Å, and hollows of different stacking aren't told apart. Wavenumbers are with the slab held still, so by the reduced mass the stretch of a bond to one of its atoms is too low, by up to about half where that atom is much the lighter.", "search": "The learned potential PET-MAD relaxed 32 starts, which were made by docking it at random sites. It then tried 16 changes to the lowest. Another learned potential relaxed 96 more starts. DFT relaxed 4 of the proposed structures.", "known_errors": ["Against 9 binding energies of H, O and small molecules on Ru, Rh and Ir, derived from measurements, the mean absolute error was 0.33 eV (29% of the mean size) in rev-vdW-DF2, 0.49 (43%) in r²SCAN+rVV10, 0.33 (29%) in optB88-vdW and 0.29 (25%) in RPBE. In rev-vdW-DF2, all of them were too strong. RPBE's error is mostly that of NH₃ and two alkanes, which it binds too weakly or not at all. In rev-vdW-DF2, 7 differences between them of over 0.2 eV (0.61 on average) were 25% off, and 100% had the right sign. So rev-vdW-DF2 missed our pass mark (0.2 eV and 25%, with differences under 50% off and 85% right in sign). Trends between faces are barely tested. No measured case had a halogen, a precursor or a large ligand, or was on Mo or a compound.", "A random 75 early fragments were searched again, about three times as hard and from another seed. In rev-vdW-DF2 that found a state over 0.1 eV lower (3% of a mean formation energy) in 6 of them, by at most 0.8 eV. The larger ones among them had had about 50 to 65 starts on PET-MAD, where later ones have 112."], "formation_energy_eV": {"reaction": "CH4(g) → CH2* + H2(g)", "rev-vdW-DF2": 0.83, "r²SCAN+rVV10": 0.91, "optB88-vdW": 0.9, "RPBE": 1.38, "range": "0.55 eV, 55% of their mean size (0.08 eV without RPBE)", "signs": "agree"}, "in_rev-vdW-DF2": {"bonded": "C to 3 Ni; H to 1 Ni", "bonds_to_the_slab_Å": {"C1–Ni(s)": [1.9, 1.9, 1.97], "H2–Ni(s)": [1.74]}, "own_bonds_Å": {"C1–H2": 1.17, "C1–H3": 1.1}, "bader_charge_e": -0.38, "bader_charges_e": {"C1": -0.48, "H2": 0.01, "H3": 0.09}, "work_function_eV": {"clean": 5.33, "with_it": 5.02}, "d_band_centre_of_the_bonded_atoms_when_clean_eV": -1.46, "moment_of_the_cell_μB": {"clean": 41.45, "with_it": 40.34}, "largest_move_of_a_slab_atom_Å": 0.08, "wavenumbers_cm-1": "302 305 370 524 577 677 1415 2323 2961", "poses_and_their_eV_above_it_on_the_structures_mesh": [["C to 3 Ni; H to 1 Ni", 0.0], ["C to 3 Ni; H to 1 Ni", 0.07]], "structure_Å": "C1 0.00 0.00 1.34; H2 -0.95 0.54 1.76; H3 0.52 -0.29 2.28; Ni(s) -0.04 -1.42 0.08; Ni(s) -1.30 0.75 0.07; Ni(s) 1.21 0.74 0.08"}, "run_times": ["a search for a fragment's poses with the learned potential PET-MAD (67 atoms): 92 s on 16 vCPUs (AMD EPYC).", "relaxations with a learned potential, and not DFT (67 atoms): 8 s on one shared H100.", "rev-vdW-DF2 relaxation of a slab, 5 runs (64 to 67 atoms): 78 to 489 s each on 16 vCPUs (AMD EPYC, Intel Xeon).", "rev-vdW-DF2 single point on a slab, with a search for lower electronic states, 3 runs (64 to 67 atoms): 138 to 168 s each on 16 vCPUs (AMD EPYC, Intel Xeon).", "r²SCAN+rVV10 single point on a slab, with a search for lower electronic states, 2 runs (64 to 67 atoms): 385 to 550 s each on 16 vCPUs (AMD EPYC, Intel Xeon).", "optB88-vdW single point on a slab, with a search for lower electronic states, 2 runs (64 to 67 atoms): 158 to 230 s each on 16 vCPUs (AMD EPYC).", "RPBE single point on a slab, with a search for lower electronic states, 2 runs (64 to 67 atoms): 129 to 316 s each on 16 vCPUs (AMD EPYC, Intel Xeon).", "rev-vdW-DF2 force constants of an adsorbate by finite differences in the DFT code (67 atoms): 465 s on 16 vCPUs (Intel Xeon)."]}